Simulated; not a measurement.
{"formula": "RbCd4As2P", "space_group": "R-3m", "property": "plasma frequency and Fermi velocity", "method": {"name": "r²SCAN+rVV10", "program": "The DFT code and BoltzTraP2 26.3.1", "known_error": "In our tests on 28 metals, its plasma frequencies missed the measured ones by 13% in the median and were mostly too high, most of all in the magnets Fe and FeSn, at 1.7 and 2.6 times the measured."}, "notes": ["BoltzTraP2 interpolated the bands from 14730 irreducible k-points. The sums over the Fermi surface are at 300 K, without spin–orbit coupling. The plasma frequency is Drude's, unscreened. All electrons are taken to have one mean free path λ, which isn't calculated. Correlations that make electrons heavier are left out."], "caution": "Some of these results are doubtful; see the notes after them.", "values": {"plasma_frequency_eV": 0.47, "rms_fermi_velocity_1e5_m_per_s": 2.91, "resistivity_times_mean_free_path_1e-16_ohm_m2": 766, "lowest_plasma_frequency_eV": 0.16, "highest_plasma_frequency_eV": 0.57, "resistivity_times_mean_free_path_along_best_axis_1e-16_ohm_m2": 552, "resistivity_times_mean_free_path_along_worst_axis_1e-16_ohm_m2": null}, "structure": {"cell": {"a": 4.45, "c": 36.466}, "sites": [["Rb", "3a", 0, 0, 0], ["Cd", "6c", 0, 0, 0.1961], ["Cd", "6c", 0, 0, 0.4149], ["As", "6c", 0, 0, 0.2687], ["P", "3b", 0, 0, 0.5]], "relaxed_in": "r²SCAN+rVV10", "starting_structure": "a calculated one from the Open Quantum Materials Database"}, "ground_state": {"method": "r²SCAN+rVV10", "program": "dft", "energy_above_hull_meV_per_atom": 11, "magnetic_order": "none"}, "notes_on_the_results": {"notes": ["The plasma frequency is 0.57 eV in the ab plane and 0.16 along c, with a root mean square of 0.47. On their own k-mesh, these sums have 0.027 states per eV and atom at the Fermi level.", "The resistivity times λ is 552 × 10⁻¹⁶ Ω m² in the ab plane and 3400 along c, with a harmonic mean of 766. A product of over 999 isn't given as a value, since it is only rough, and the k-mesh's noise can make it far too low.", "A plasma frequency under 0.2 eV may be mostly the k-mesh's noise.", "In this method it has few carriers, whose number rests on a slight overlap of the bands, so these figures are only rough.", "The remaining notes are on the crystal's structure and ground state.", "The ground state's bands, in r²SCAN+rVV10, touch or overlap only slightly, and that functional can close a real gap."]}, "run_times": {"this_property": ["r²SCAN+rVV10 single point with band energies, 18 runs (8 atoms, 338 k-points): from 9 s (bands at 132 k-points) to 1.8 min (bands at 2,946 k-points) on 16 vCPUs (Intel Xeon), summing to 15 min.", "BoltzTraP2, band interpolation and Boltzmann transport, 5 runs (8 atoms, 6 bands): from 3 s (49 irreducible k-points) to 23 s (1,914 irreducible k-points) on 4 vCPUs (AMD EPYC), summing to 38 s.", "BoltzTraP2, band interpolation and Boltzmann transport, 2 runs (8 atoms, 6 bands): 2.8 min (6,272 irreducible k-points) and 16 min (14,730 irreducible k-points) on 32 vCPUs (AMD EPYC).", "Together these used 14 vCPU-hours."]}}